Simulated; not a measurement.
{"formula": "Tl3PuSb2Te6", "space_group": "C2/m", "property": "orbital make-up of the electronic states", "method": {"name": "r²SCAN+rVV10, with Löwdin's projections of the states", "program": "our DFT code", "known_error": "In our tests on 61 crystals, our DFT code and VASP agreed within 0.05 eV on a centre and 1 point on a share nine times in ten, but another choice of orbitals often changes a share by 10 to 60% of itself, and typically moves a centre by 0.1 eV, or by 0.3 for an early metal's d and 0.7 for a metal's p."}, "notes": ["Our DFT code projects the states on free atoms' orbitals, made orthogonal by Löwdin's method, and our own script averages over energy, so counts and shares are approximate.", "A shell's centre is the mean energy of the middle 80% of its filled states, over all its element's atoms, and its marks are the means around their 10% and 90% points. Its count includes its share of the bonds, so a formally empty shell has one too.", "In reality the 5f states of Pu are much changed by spin–orbit coupling and by correlation, which are left out, so their figures are only a rough guide.", "The shares of the highest filled and the lowest empty state are means over any states that are degenerate with them. Those within 0.3 eV can differ, since a flatter band nearby can outweigh that state.", "The rest of the states lies in shells that aren't named, such as most elements' outer s, or in no orbital, as between the atoms. Most metals' empty p shells aren't projected on, so their neighbours' counts and shares take in part of that weight.", "The d shell of Pu is wide enough to take in part of the neighbours' states, so its weight in the filled states can be too high.", "These states are calculated without spin–orbit coupling, which would split Sb 5p, Te 5p and Tl 6p.", "The remaining notes are on the crystal's structure and ground state.", "A partly filled 5f shell has several states in r²SCAN, and a calculation can end in one that is up to 0.1 eV per atom above the lowest, with another gap and another ranking of the magnetic orders.", "With moments on an open 5f shell, the gap in r²SCAN+rVV10 was typically one to two thirds of HSE06's in our tests, both without spin–orbit coupling, which may narrow them.", "With spin–orbit coupling a gap in r²SCAN+rVV10 is usually too narrow, so it needn't be nearer the real one than the gap without.", "r²SCAN+rVV10 can choose the wrong magnetic order, or give one to a crystal that really has none."], "caution": "The crystal's structure or ground state is in some doubt; see the notes after the results.", "structure": {"cell": {"a": 7.798, "b": 13.302, "c": 8.294, "beta": 107.57}, "sites": [["Tl", "2a", 0, 0, 0], ["Tl", "4g", 0, 0.3372, 0], ["Pu", "2d", 0, 0.5, 0.5], ["Sb", "4h", 0, 0.1668, 0.5], ["Te", "4i", 0.2303, 0, 0.7132], ["Te", "8j", 0.2445, 0.3311, 0.7218]], "relaxed_in": "r²SCAN+rVV10", "starting_structure": "a calculated one from the Alexandria database"}, "values": {"filled_shells": {"Tl 6s": {"electrons_per_atom": 1.9, "centre_eV": -5.02, "lower_mark_eV": -6.2, "upper_mark_eV": -1.1}, "Tl 6p": {"electrons_per_atom": 1.1, "centre_eV": null, "lower_mark_eV": null, "upper_mark_eV": -1.2}, "Pu 6d": {"electrons_per_atom": 2.1, "centre_eV": null, "lower_mark_eV": null, "upper_mark_eV": -0.8}, "Pu 5f": {"electrons_per_atom": 5.4, "centre_eV": -0.89, "lower_mark_eV": -1.8, "upper_mark_eV": -0.4}, "Sb 5s": {"electrons_per_atom": 1.9, "centre_eV": -8.7, "lower_mark_eV": -12.2, "upper_mark_eV": -1.5}, "Sb 5p": {"electrons_per_atom": 2.6, "centre_eV": null, "lower_mark_eV": null, "upper_mark_eV": -2.1}, "Te 5s": {"electrons_per_atom": 1.7, "centre_eV": -10.9, "lower_mark_eV": -12.1, "upper_mark_eV": -7.7}, "Te 5p": {"electrons_per_atom": 4.3, "centre_eV": -2.31, "lower_mark_eV": -5.1, "upper_mark_eV": -0.8}}, "shares_within_0.3_eV_of_the_valence_band_top_percent": {"Te 5p": 40, "Pu 5f": 36, "Tl 6s": 10, "Sb 5p": 4, "Tl 6p": 3, "Pu 6d": 3, "Sb 5s": 2, "Te 5s": 1, "the rest": 1}, "shares_within_0.3_eV_of_the_conduction_band_bottom_percent": {"Pu 5f": 82, "Te 5p": 9, "Tl 6p": 4, "Sb 5p": 3, "Te 5s": 1, "the rest": 1}, "shares_of_the_highest_filled_state_percent": {"Te 5p": 51, "Pu 5f": 16, "Tl 6s": 13, "Sb 5p": 12, "Te 5s": 4, "Tl 6p": 2, "the rest": 1}, "shares_of_the_lowest_empty_state_percent": {"Pu 5f": 87, "Te 5p": 6, "Tl 6p": 3, "Sb 5p": 2, "the rest": 1}}, "ground_state": {"method": "r²SCAN+rVV10", "program": "our DFT code", "energy_above_hull_meV_per_atom": 9, "magnetic_order": "antiferromagnetic"}, "notes_on_the_results": {"notes": ["Part of Tl 6p lies far down, among the s bands, which pull its lower mark down to −11.2 eV, and can pull its centre too, which comes out at −3.91 eV, so neither is given as a value.", "Part of Pu 6d lies far down, among the s bands, which pull its lower mark down to −11.2 eV, and can pull its centre too, which comes out at −3.90 eV, so neither is given as a value.", "Part of Sb 5p lies far down, among the s bands, which pull its lower mark down to −8.8 eV, and can pull its centre too, which comes out at −3.83 eV, so neither is given as a value.", "Energies are from the valence-band top, and states are counted down to −12 eV, or −17 for Tl 6s, Tl 6p, Pu 6d, Sb 5s, Sb 5p, Te 5s and Te 5p. A shell may have gaps between its marks, so its centre is a mean and needn't be a level. Weight in a distant band can pull a mark far out, and the centre too.", "The remaining notes are on the crystal's structure and ground state.", "The ground state's moments on plutonium are the spins alone, without the orbital moments that spin–orbit coupling brings. The real moments on plutonium, and their order, may be quite different, or they may vanish.", "The ground state's band edges weren't searched for again with spin–orbit coupling, so its gap with that may be too wide."]}, "run_times": {"this_property": ["Our DFT code, r²SCAN+rVV10 single point with density of states (24 atoms, 36 k-points, 288-point k-mesh for the density of states, spin-polarised): 3.5 min on 16 vCPUs (AMD EPYC)."]}}